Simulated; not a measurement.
{"material": "3 layers of InSe, stacked as AbbA BccB AbbA, with added electrons or holes", "series": ["3 layers of InSe, stacked as AbbA BccB AbbA: the density of added electrons changes"], "method": "Plane-wave PAW DFT in VASP, for free-standing layers, in r²SCAN+rVV10, rev-vdW-DF2, rev-vdW-DF2 with spin–orbit coupling and LDA at 380 eV and 24×24 k-points. Each method's structures were relaxed with no field or carriers, and their atoms are held, so only the electrons respond. Electrons are added, or for a negative density taken away, with Fermi–Dirac fillings at 300 K and a truncated Coulomb interaction. So their field is the same on both sides, as between two distant, equal gates. A point is null where that field would pull the electrons out into the vacuum. Energies are the electrons' free energies. There is no magnetism, and spin–orbit coupling only where it's named, though it can decide which valleys the carriers fill. VASP's BRMIX warning comes at the first mixing, since the runs start from neutral atoms. At +0.3×10¹³ electrons/cm² the carriers can fill light pockets, so all but the energies are from 42×42 k-points. Each layer's type of structure is assumed, and it may never have been made in that form. The FFT grids are set by hand, so that compared runs share them, and VASP warns wherever one is under its accurate size.", "definitions": "A stacking's letters are its planes' sites from the bottom, with capitals for the anions and a space between layers. The potential's step is the electrostatic potential in the vacuum above less that below, and so is positive where the dipole points up. With carriers, each side's sloping potential is carried on to the plane midway between the outermost atoms. Each list runs over the stated points.", "known_errors": ["Against measurements, r²SCAN+rVV10's mean absolute error, as a share of their mean, is 38% for the steps of MoS₂'s and WSe₂'s bilayers with up to 5×10¹² carriers/cm² (Deb et al., arXiv:2206.12215; 9 values, mostly too high; 82% in changes between like cases, with 8 of 13 the right way; mark missed). The marks are our own, and were set beforehand. In rev-vdW-DF2 with spin–orbit coupling the error is 52%, with 13 of those changes the right way. Those devices had one gate, where this calculation has two, and their authors warn that the probe underestimates the step under a gate.", "With the atoms held, the lattice's own response is missing."], "added_electrons_1e13_per_cm2": [-3, -1, -0.3, 0, 0.3, 1, 3], "stack": {"potential's_step_mV": {"r²SCAN+rVV10": [0.1, 0.0, 0.0, 0.0, 0.0, 0.0, 0.0], "rev-vdW-DF2": [0.0, 0.0, 0.0, 0.0, 0.0, 0.0, 0.0], "rev-vdW-DF2 with spin–orbit coupling": [0.0, 0.0, 0.0, 0.0, 0.0, 0.0, 0.0], "LDA": [0.1, 0.0, 0.0, 0.0, 0.0, 0.0, 0.1]}, "carriers'_share_on_each_layer_from_the_bottom": {"r²SCAN+rVV10": [[0.29, 0.43, 0.29], [0.27, 0.47, 0.27], [0.26, 0.48, 0.26], null, [0.3, 0.41, 0.3], [0.3, 0.4, 0.3], [0.32, 0.35, 0.32]], "rev-vdW-DF2": [[0.29, 0.43, 0.29], [0.27, 0.46, 0.27], [0.26, 0.47, 0.26], null, [0.31, 0.37, 0.31], [0.32, 0.37, 0.32], [0.32, 0.35, 0.32]], "rev-vdW-DF2 with spin–orbit coupling": [[0.29, 0.42, 0.29], [0.27, 0.45, 0.27], [0.27, 0.47, 0.27], null, [0.32, 0.37, 0.32], [0.32, 0.37, 0.32], [0.32, 0.35, 0.32]], "LDA": [[0.28, 0.44, 0.28], [0.27, 0.47, 0.27], [0.26, 0.48, 0.26], null, [0.32, 0.37, 0.32], [0.32, 0.37, 0.32], [0.32, 0.35, 0.32]]}, "Fermi_level_over_the_carriers'_band_edge_meV": {"r²SCAN+rVV10": [11.0, 47.0, 81.0, null, 37.0, 128.0, 368.0], "rev-vdW-DF2": [14.0, 51.0, 85.0, null, 45.0, 146.0, 409.0], "rev-vdW-DF2 with spin–orbit coupling": [13.0, 49.0, 83.0, null, 46.0, 148.0, 411.0], "LDA": [16.0, 51.0, 83.0, null, 48.0, 157.0, 434.0]}}, "r²SCAN+rVV10_structure_of_the_stack": {"cell_A": [[3.4685, -2.0026, 0.0], [3.4685, 2.0026, 0.0], [0.0, 0.0, 37.0]], "fractional_positions": {"Se": "0.0000 0.0000 0.1988; 0.0000 0.0000 0.3434; 0.3333 0.3333 0.4278; 0.3333 0.3333 0.5722; 0.0000 0.0000 0.6566; 0.0000 0.0000 0.8012", "In": "0.3333 0.3333 0.2334; 0.3333 0.3333 0.3088; 0.6667 0.6667 0.4623; 0.6667 0.6667 0.5377; 0.3333 0.3333 0.6912; 0.3333 0.3333 0.7666"}}, "run_times": ["r²SCAN+rVV10 relaxation in VASP, 2 runs (4 atoms): 139 to 314 s each on 8 vCPUs (AMD EPYC, Intel Xeon).", "r²SCAN+rVV10 relaxation in VASP (12 atoms): 969 s on 16 vCPUs (AMD EPYC).", "r²SCAN+rVV10 single point with carriers in VASP, 8 runs (12 atoms): 554 to 1,039 s each on 32 vCPUs (AMD EPYC, Intel Xeon).", "rev-vdW-DF2 relaxation in VASP, 2 runs (4 to 12 atoms): 170 to 464 s each on 8 vCPUs (AMD EPYC).", "rev-vdW-DF2 single point with carriers in VASP, 8 runs (12 atoms): 175 to 629 s each on 32 vCPUs (AMD EPYC, Intel Xeon).", "rev-vdW-DF2 single point with carriers and spin–orbit coupling in VASP, 8 runs (12 atoms): 2,793 to 5,434 s each on 32 vCPUs (AMD EPYC).", "LDA relaxation in VASP, 2 runs (4 to 12 atoms): 49 to 382 s each on 8 vCPUs (AMD EPYC).", "LDA single point with carriers in VASP, 8 runs (12 atoms): 113 to 529 s each on 32 vCPUs (AMD EPYC, Intel Xeon)."]}